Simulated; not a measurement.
{"formula": "ZrFe4Ge6", "space_group": "I-42m", "property": "a calculation that gave no result", "of": {"calculation": "magnetocrystalline anisotropy", "settings": {"functional": "r2SCAN", "self-consistent": false}}, "method": {"name": "magnetocrystalline anisotropy, for the crystal as relaxed in r²SCAN", "program": "dft"}, "notes": ["The remaining notes are on the crystal's structure and ground state.", "r²SCAN puts the magnetic metals Cr, Fe and Co too low in energy beside many of their compounds, so one that has been made can seem unstable, most of all where that element is among its competing phases.", "r²SCAN can give a metal moments that are too large, or that the real one lacks, and can choose the wrong order."], "caution": "The crystal's structure or ground state is in some doubt; see the notes after the results.", "structure": {"cell": {"a": 6.119, "c": 8.693}, "sites": [["Zr", "2a", 0, 0, 0], ["Fe", "8i", 0.1718, 0.1718, 0.4199], ["Ge", "4c", 0, 0.5, 0], ["Ge", "8i", 0.1779, 0.1779, 0.706]], "relaxed_in": "r²SCAN", "starting_structure": "a calculated one from the Alexandria database"}, "ground_state": {"method": "r²SCAN", "program": "dft", "energy_above_hull_meV_per_atom": 160, "magnetic_order": "antiferromagnetic"}, "notes_on_the_results": {"notes": ["The anisotropy is not settled, since the spins' response to spin–orbit coupling comes out unstable. An unstable response may be the method's fault, or the calculated collinear order may be no minimum.", "The remaining notes are on the crystal's structure and ground state.", "In its magnetic order, a distortion shifts atoms by up to 0.02 Å, which is averaged out in the structure that is given."]}, "run_times": {"this_calculation": ["r²SCAN single point with force-theorem magnetic anisotropy, stopped by an error, 3 runs (11 atoms, 6×6×6 k-mesh, spin-polarised): 1.7 to 3.2 min each on 16 vCPUs (AMD EPYC), summing to 6.6 min."]}}